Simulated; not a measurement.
{"subject": "A step of wet etching: the Ge–Ge bond of GeH(GeH₃)(SiH₃)–GeH₃, attacked in water by HF, with 3 further water molecules", "context": "The cluster is a free molecule that stands for one site of SiGe, with no lattice to hold it. The etchant is met in dilute HF. Clusters and etchants are crossed systematically, so this needn't be a workable etch, and one step's rate isn't a film's etch rate.", "cluster_smiles": "[SiH3][GeH:1]([GeH3])[GeH3:2]", "etchant_smiles": "[FH:3]", "numbered_atoms": "1 is the centre, 2 leaves it, and 3 or an atom like it attacks. Protons on N, O, S and halogens are free to move, so the names are of the starting forms.", "total_charge": 0, "method": {"search": "A learned potential (OrbMol-v2), with a correction for the solvent that we fitted to DFT, searched at random for the complexes, intermediates and saddles, with protons passing directly or by way of the other molecules. It kept only paths on which the named etchant breaks the named bond, though a water may bind the centre too, and which leave the cluster's other bonds whole. So an attack by another of the molecules, on another bond or on a capping group may be faster. Most of that search ran on a quicker network that we taught to copy the potential, which then refined the lowest. All structures are closed shells, so no path by way of radicals, or of the solid's own electrons and holes, was searched.", "structures_and_vibrations": "B3LYP-D4 in PySCF, in a C-PCM continuum of water with SMD's radii (but at least 2 Å for metals), then converged the lowest candidates, followed each saddle downhill to both its ends by relaxations in short steps, and gave the vibrations, by differences of its forces. Its basis is def2-SVP on H to F, and def2-TZVP on heavier atoms without the main groups' f functions, with diffuse functions on N, chalcogens and halogens. Every structure, vibration and energy here is from DFT or beyond. ", "energies": "Final energies are single points by PySCF, in the def2-TZVPD basis with density fitting, in SMD's continuum of water at 25 °C, with SMD18's radii for Br and I and at least 2 Å for each metal. Elements past Kr have def2's scalar-relativistic core potentials, and there is no other relativity, no spin–orbit coupling and no counterpoise correction. The second continuum is C-PCM, with 1.2 times the van der Waals radii (1.32 Å for H, and at least 2.4 Å for metals) and no surface tensions. The values in a vacuum are on the same structures. There most ions with two or more negative charges don't bind their last electrons, which only the basis holds in. CCSD(T) is a composite estimate of its basis limit in a vacuum, with ωB97M-V's solvation energy added: Hartree–Fock in quadruple zeta, MP2's correlation extrapolated from triple and quadruple zeta (both by PySCF), and Psi4's DLPNO-CCSD(T) less its local MP2 in triple zeta, with its normal cut-offs, but for a tight one on pairs and looser ones on triples. The bases are jun-cc-pV(n+d)Z for H, B to F and Al to Cl, cc-pwCVnZ for the d block, and aug-cc-pwCVnZ less its highest diffuse shell for the heavier p block, with core potentials from Cu on. The d block's outer cores and the heavier p block's d shells are correlated, and other cores are frozen. On 14 small reactions of ours, the local approximation was 0.014 eV (0.6% of their mean size) from canonical CCSD(T) on average, and at most 0.04 eV (3%), and bound every complex a little too weakly.", "charges_and_bond_orders": "Charges, Wiberg's bond orders (both in intrinsic atomic orbitals) and frontier levels are ωB97M-V's in SMD. Atoms are numbered by their lines in that point's own structure, and angles are in degrees.", "free_energies": "A free energy adds to each method's energy the zero-point and thermal terms of a rigid rotor and harmonic oscillator, with Grimme's free-rotor entropy for soft modes, at 1 mol/L. Each state is the lowest arrangement that was found for it, with no symmetry number or entropy of conformers, so values are for one bond. Changes of conformer and of hydrogen bonds, the moves of protons away from an intermediate's centre or within the reactants' and products' complexes, and a metal's uptake of water are all taken to be fast.", "barriers_and_rates": "The barrier is the largest rise in free energy along the path, from the separate reactants, their complex, or any intermediate that is reached before that rise's top. B3LYP-D4, with estimated thermal terms, judges which minima off the path are so reached. But where such a minimum seemed deep enough to raise the barrier, and its way in lay within about 30 kJ/mol of that top, ωB97M-V at 25 °C settles it for all methods. Every method's barrier is along the path that is lowest by ωB97M-V, which needn't be its own lowest. Rates are Eyring's, with no tunnelling or recrossing. The continuum is that of pure water at 25 °C at every temperature, which is a rough stand-in for a hot or concentrated bath, and its own entropy is counted in the energy. Bringing molecules together costs a gas's entropy here, so a barrier from the separate reactants probably grows too fast with temperature, by roughly 15 kJ/mol in 100 K, and these rates give no reliable activation energy."}, "known_errors": "These calculations missed their check against measurements, in every method. On 31 measured rates of molecules in water, ωB97M-V's barriers are 13 kJ/mol (17%) off on average, which is over a hundredfold in rate. It orders 49 of 53 clearly different pairs of molecules' rates rightly, but its differences are about as far off as the measured ones are large. Against 19 etch rates of Si, Ge and their compounds, each taken as one site's barrier, it's 27 kJ/mol (30%) off, and orders only 16 of 21 clear pairs rightly, so it doesn't predict selectivities. Its 22 activation energies are 30 kJ/mol (51%) too low on average. No molecule tested an oxidation, fluoride's attack on Si, or any bond of Si or Ge but Si–O, and nothing tested HfO₂, ZrO₂, a low-k film or any III–V compound but AlN. For bonds of Ge, ωB97M-V rightly makes SiGe slower than Si in TMAH, but with a barrier 40 kJ/mol (46%) too high. That of Ge in H₂O₂ is 57 (83%) too high, which wrongly makes it slower than Si there, though it really etches far faster. In our own tests, three new searches in place of the one, with an earlier and less thorough way of following them up, moved 102 barriers by 4 kJ/mol (6%) on average, 13 of them by over 10, and by at most 26. Converging and vibrating the structures again in a triple-zeta basis on every atom moved 21 smaller cases' barriers by 1.2 kJ/mol (1.4%) on average, and by at most 4. The forces leave out the grid's response. Adding it, on a finer grid, moved 34 structures' free energies by 0.3 kJ/mol on average (0.4% of a typical barrier), and by at most 3.", "separate_reactants": {"about": "The zero of every level is the cluster alone at 1 mol/L, and the etchant together with its waters at 1 mol/L, each in the continuum.", "cluster": {"centre": "Ge2", "centre's_charge": -0.03, "centre's_neighbours": [{"atoms": "Ge2–Ge4", "group": "GeH₃, which leaves", "length_ang": 2.439, "bond_order": 0.99, "charge": 0.28}, {"atoms": "Ge2–Si1", "group": "SiH₃", "length_ang": 2.389, "bond_order": 1.0, "charge": 0.44, "angle_from_the_leaving_atom": 111}, {"atoms": "Ge2–Ge3", "group": "GeH₃", "length_ang": 2.439, "bond_order": 0.99, "charge": 0.28, "angle_from_the_leaving_atom": 110}, {"atoms": "Ge2–H8", "group": "H", "length_ang": 1.548, "bond_order": 0.96, "charge": -0.06, "angle_from_the_leaving_atom": 109}], "highest_filled_eV": -9.323, "lowest_empty_eV": 1.135}, "etchant_with_its_waters": {"molecules": "HF + 3 H₂O", "highest_filled_eV": -11.694}}, "mechanism": "direct: no adduct of the new group was found to lie on the path", "lowest_path_found": [{"point": "the reactants' complex", "molecules": "Ge₃SiH₁₀ + HF + 3 H₂O", "free_energy_at_25_C_kJ_per_mol": {"ωB97M-V": 26.2, "PBE0-D3(BJ)": 25.6, "r²SCAN-D4": 26.5, "LC-ωPBE-D3(BJ)": 24.9, "ωB97M-V in C-PCM": 41.1}, "energy_without_thermal_terms_by_ωB97M-V_kJ_per_mol": -23.7, "centre": "Ge2", "centre's_charge": -0.03, "centre's_neighbours": [{"atoms": "Ge2–Ge4", "group": "GeH₃, which leaves", "length_ang": 2.441, "bond_order": 0.99, "charge": 0.28}, {"atoms": "Ge2–Si1", "group": "SiH₃", "length_ang": 2.39, "bond_order": 0.99, "charge": 0.45, "angle_from_the_leaving_atom": 110}, {"atoms": "Ge2–Ge3", "group": "GeH₃", "length_ang": 2.438, "bond_order": 0.99, "charge": 0.28, "angle_from_the_leaving_atom": 110}, {"atoms": "Ge2–H12", "group": "H", "length_ang": 1.544, "bond_order": 0.96, "charge": -0.06, "angle_from_the_leaving_atom": 109}]}, {"point": "saddle 1", "what": "Between the two ends of its descents, Ge2–F5 forms, Ge2–Ge4 breaks, H19 moves from F5 to O7, H20 moves from O7 to O6, H21 moves from O6 to O8 and H25 moves from O8 to Ge4.", "unstable_mode_per_cm": "261i", "that_mode_mostly_changes": ["Ge4–H25", "O8–H25"], "free_energy_at_25_C_kJ_per_mol": {"ωB97M-V": 165.1, "PBE0-D3(BJ)": 170.7, "r²SCAN-D4": 162.1, "LC-ωPBE-D3(BJ)": 177.5, "ωB97M-V in C-PCM": 177.8}, "energy_without_thermal_terms_by_ωB97M-V_kJ_per_mol": 122.6, "centre": "Ge2", "centre's_charge": 0.52, "centre's_neighbours": [{"atoms": "Ge2–Ge4", "group": "GeH₃, which leaves", "length_ang": 3.529, "bond_order": 0.07, "charge": -0.25}, {"atoms": "Ge2–Si1", "group": "SiH₃", "length_ang": 2.401, "bond_order": 0.97, "charge": 0.45, "angle_from_the_leaving_atom": 81}, {"atoms": "Ge2–Ge3", "group": "GeH₃", "length_ang": 2.445, "bond_order": 0.97, "charge": 0.28, "angle_from_the_leaving_atom": 79}, {"atoms": "Ge2–F5", "group": "F", "length_ang": 1.868, "bond_order": 0.52, "charge": -0.6, "hydrogen_bonds_accepted": 1, "angle_from_the_leaving_atom": 176}, {"atoms": "Ge2–H12", "group": "H", "length_ang": 1.536, "bond_order": 0.94, "charge": -0.07, "angle_from_the_leaving_atom": 79}], "other_changing_bonds": [{"atoms": "Ge4–H25", "length_ang": 2.021, "bond_order": 0.36}, {"atoms": "O6–H21", "length_ang": 1.498, "bond_order": 0.21}, {"atoms": "O8–H21", "length_ang": 1.043, "bond_order": 0.62}, {"atoms": "O8–H25", "length_ang": 1.118, "bond_order": 0.52}]}, {"point": "the products' complex", "molecules": "Ge₂SiH₉OF + GeH₄ + 2 H₂O", "free_energy_at_25_C_kJ_per_mol": {"ωB97M-V": 33.0, "PBE0-D3(BJ)": 56.4, "r²SCAN-D4": 48.2, "LC-ωPBE-D3(BJ)": 39.5, "ωB97M-V in C-PCM": 48.8}, "energy_without_thermal_terms_by_ωB97M-V_kJ_per_mol": -5.5, "centre": "Ge2", "centre's_charge": 0.55, "centre's_neighbours": [{"atoms": "Ge2–Ge4", "group": "GeH₄, which leaves", "length_ang": 4.741, "bond_order": 0, "charge": 0.4}, {"atoms": "Ge2–Si1", "group": "SiH₃", "length_ang": 2.394, "bond_order": 0.97, "charge": 0.43}, {"atoms": "Ge2–Ge3", "group": "GeH₃", "length_ang": 2.438, "bond_order": 0.97, "charge": 0.28}, {"atoms": "Ge2–F5", "group": "F", "length_ang": 1.897, "bond_order": 0.47, "charge": -0.62, "hydrogen_bonds_accepted": 1}, {"atoms": "Ge2–O6", "group": "OH₂", "length_ang": 2.522, "bond_order": 0.16, "charge": -0.76, "hydrogen_bonds_accepted": 0}, {"atoms": "Ge2–H12", "group": "H", "length_ang": 1.539, "bond_order": 0.94, "charge": -0.08}]}], "barrier": {"at_25_C_kJ_per_mol": {"ωB97M-V": 165.1, "PBE0-D3(BJ)": 170.7, "r²SCAN-D4": 162.1, "LC-ωPBE-D3(BJ)": 177.5, "ωB97M-V in C-PCM": 177.8}, "range_over_the_methods_kJ_per_mol": 15.7, "that_range_as_percent_of_ωB97M-V's_barrier": 10, "by_ωB97M-V_it_runs": "from the separate reactants to saddle 1", "its_parts_by_ωB97M-V_kJ_per_mol": {"energy_in_a_vacuum": 156.0, "the_continuum": -33.4, "zero_point_energy": -6.8, "thermal_enthalpy": 2.1, "minus_T_times_entropy": 47.3}, "the_same_rise_by_the_structures'_B3LYP-D4_kJ_per_mol": 172.9}, "rates": [{"celsius": 25, "barrier_by_ωB97M-V_kJ_per_mol": 165.1, "log10_of_the_rate_per_second_with_1_mol_per_L_of_etchant": {"ωB97M-V": -16.1, "PBE0-D3(BJ)": -17.1, "r²SCAN-D4": -15.6, "LC-ωPBE-D3(BJ)": -18.3, "ωB97M-V in C-PCM": -18.4}, "log10_of_the_dilute_rate_constant_from_the_separate_reactants_by_ωB97M-V_L_per_mol_s": -16.1}, {"celsius": 80, "barrier_by_ωB97M-V_kJ_per_mol": 174.3, "log10_of_the_rate_per_second_with_1_mol_per_L_of_etchant": {"ωB97M-V": -12.9, "PBE0-D3(BJ)": -13.7, "r²SCAN-D4": -12.5, "LC-ωPBE-D3(BJ)": -14.8, "ωB97M-V in C-PCM": -14.8}}], "net_reaction": {"about": "That bond's reaction with the neutral reagent, between separate molecules in the continuum with no explicit water, each at 1 mol/L but for water, which is pure. Against eight measured equilibria, ωB97M-V's net reactions are 28 kJ/mol (109%) too favourable for the four in which HF replaces a borate's OH, and 6 (47%) off on average for the rest. Against the NBS tables (Wagman et al., J. Phys. Chem. Ref. Data 11, Suppl. 2, 1982), ωB97M-V in SMD hydrates a lone HF 14 kJ/mol (43%) too weakly, and a water 4 kJ/mol (16%) too strongly, which by itself makes the side with HF too high.", "smiles": "F + [SiH3][GeH]([GeH3])[GeH3] >> [F][GeH]([SiH3])[GeH3] + [GeH4]", "free_energy_at_25_C_kJ_per_mol": {"ωB97M-V": -14.7, "PBE0-D3(BJ)": 0.7, "r²SCAN-D4": -12.9, "LC-ωPBE-D3(BJ)": -7.9, "CCSD(T)": -2.2, "ωB97M-V in C-PCM": -11.3}, "energy_without_thermal_terms_by_ωB97M-V_kJ_per_mol": -3.1}, "other_saddles_or_held_points": {"about": "These are the structures' own B3LYP-D4 energies, with no thermal terms, above the reactants' complex. None is on the paths above.", "list": [{"between": ["the products' complex", "an intermediate with the bond broken and nothing in its place"], "is_a_saddle": true, "energy_kJ_per_mol": 141.3, "changing_bonds_ang": ["Ge–F 2.28"]}, {"between": ["the products' complex", "an intermediate with the bond broken and a new group on the centre"], "is_a_saddle": true, "energy_kJ_per_mol": 143.5, "changing_bonds_ang": ["O–H 1.23", "O–H 1.19", "O–H 1.03"]}, {"between": ["the reactants' complex", "an intermediate with the bond broken and a new group on the centre"], "is_a_saddle": true, "energy_kJ_per_mol": 148.4, "changing_bonds_ang": ["Ge–Ge 3.50", "Ge–F 1.87", "O–H 1.48", "O–H 1.05"]}, {"between": ["the reactants' complex", "an intermediate with the bond broken and nothing in its place"], "is_a_saddle": true, "energy_kJ_per_mol": 175.8, "changing_bonds_ang": ["Ge–Ge 2.72", "Ge–H 1.85", "F–H 1.38"]}]}, "starts_in_the_search": 8416, "series": ["GeH–GeH₃, with SiH₃ or GeH₃ on the centre, in which what changes is the number of GeH₃ groups on the centre", "GeH(GeH₃)(SiH₃)–GeH₃ with each etchant"], "structures_ang": {"the separate cluster": ["Si -0.802 1.005 1.896", "Ge -0.627 -0.116 -0.207", "Ge 0.534 1.290 -1.828", "Ge 0.560 -2.231 0.048", "H -1.515 0.162 2.893", "H -1.540 2.289 1.757", "H 0.556 1.301 2.423", "H -2.052 -0.408 -0.736", "H 0.637 0.581 -3.195", "H 1.963 1.597 -1.334", "H -0.204 2.631 -2.033", "H -0.168 -3.163 1.040", "H 0.675 -2.961 -1.307", "H 1.985 -1.978 0.582"], "the reactants' complex": ["Si -1.705 -3.080 0.956", "Ge -0.681 -1.120 0.050", "Ge 0.712 -1.700 -1.864", "Ge -2.394 0.481 -0.630", "F 1.758 1.656 2.611", "O 2.947 0.688 0.264", "O 0.022 2.750 1.336", "O 1.038 2.169 -1.065", "H -0.684 -4.067 1.398", "H -2.558 -3.723 -0.078", "H -2.564 -2.745 2.124", "H 0.201 -0.471 1.139", "H -0.088 -2.583 -2.846", "H 1.970 -2.483 -1.430", "H 1.164 -0.435 -2.622", "H -2.802 1.385 0.555", "H -3.655 -0.252 -1.133", "H -1.878 1.386 -1.768", "H 2.659 0.959 1.160", "H 1.763 1.599 -0.708", "H 3.852 1.026 0.181", "H -0.842 2.323 1.459", "H 0.994 2.113 2.105", "H 0.481 1.569 -1.586", "H 0.289 2.556 0.391"], "saddle 1": ["Si -0.797 -2.504 -2.029", "Ge -0.029 -0.401 -1.159", "Ge -1.653 1.161 -0.211", "Ge -0.801 -1.999 1.892", "F 0.449 0.515 -2.715", "O 1.545 2.266 1.059", "O 1.956 2.540 -1.616", "O 1.626 -0.035 2.125", "H -2.279 -2.525 -2.066", "H -0.272 -2.650 -3.412", "H -0.297 -3.624 -1.196", "H 1.357 -0.458 -0.501", "H -1.477 2.517 -0.924", "H -1.457 1.346 1.301", "H -3.072 0.627 -0.481", "H -1.772 -1.778 3.120", "H -0.501 -3.538 2.089", "H -1.915 -2.142 0.777", "H 1.430 1.895 -2.134", "H 1.662 2.338 0.074", "H 1.542 0.889 1.649", "H 1.652 3.410 -1.915", "H 0.709 2.717 1.255", "H 1.648 0.131 3.085", "H 0.746 -0.698 1.937"], "the products' complex": ["Si -1.116 -0.553 -1.967", "Ge -1.921 0.237 0.144", "Ge -0.428 0.816 1.983", "Ge 2.547 -1.349 0.171", "F -2.630 -1.386 0.824", "O -1.201 2.435 -0.862", "O -0.904 -3.401 1.436", "O 1.522 2.603 -1.016", "H -2.064 -0.153 -3.039", "H -1.014 -2.034 -1.945", "H 0.216 0.026 -2.262", "H -3.261 0.994 0.114", "H -0.997 2.033 2.741", "H 0.972 1.171 1.456", "H -0.315 -0.375 2.954", "H 1.020 -1.518 0.115", "H 3.001 -1.284 1.638", "H 3.221 -2.543 -0.530", "H -0.216 2.533 -0.906", "H 2.942 -0.048 -0.550", "H -1.505 3.161 -0.296", "H -0.039 -3.064 1.156", "H -1.525 -2.674 1.217", "H 1.873 1.779 -0.637", "H 1.822 2.593 -1.938"]}, "run_times": ["search by a learned potential (OrbMol-v2) plus a model of solvation (25 atoms): 560 s on 32 vCPUs (AMD EPYC).", "convergence of saddles, with the descents to their ends, by B3LYP-D4 in C-PCM water, in PySCF, 6 runs (25 atoms): 784 to 1,495 s each on 8 vCPUs (AMD EPYC, Intel Xeon).", "relaxation of the lowest candidates by B3LYP-D4 in C-PCM water, in PySCF, 2 runs (25 atoms): 380 to 686 s each on 8 vCPUs (AMD EPYC, Intel Xeon).", "vibrations by B3LYP-D4 in C-PCM water, in PySCF, 4 runs (14 to 25 atoms): 206 to 1,268 s each on 16 vCPUs (AMD EPYC).", "def2-TZVPD single points in PySCF, in four functionals in SMD water, and in ωB97M-V also in C-PCM and a vacuum, 11 runs (2 to 25 atoms): 11 to 1,041 s each on 4 vCPUs (AMD EPYC, Intel Xeon).", "search by a learned potential (OrbMol-v2) plus a model of solvation, 3 runs (11 to 14 atoms): 20 to 238 s each on 16 vCPUs (AMD EPYC).", "relaxation of the lowest candidates by B3LYP-D4 in C-PCM water, in PySCF, 5 runs (2 to 14 atoms): 12 to 117 s each on 4 vCPUs (AMD EPYC).", "vibrations by B3LYP-D4 in C-PCM water, in PySCF, 4 runs (2 to 11 atoms): 7 to 341 s each on 4 vCPUs (AMD EPYC).", "search by a learned potential (OrbMol-v2) plus a model of solvation, 2 runs (2 to 5 atoms): 11 to 15 s each on 4 vCPUs (AMD EPYC)."]}